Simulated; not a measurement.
{"formula": "Na2AuSb", "space_group": "Cmcm", "property": "point defect", "of": {"defect": "Ca on Na's site"}, "method": {"name": "HSE06 supercell at one k-point, with the atoms held where r²SCAN+rVV10 left them after a search in PBEsol, and corrected for its size", "program": "VASP 6.6.1, with our DFT code for the band gap and the permittivities, and pydefect 0.10.1 for the correction"}, "notes": ["Charges from +1 to −1 were calculated, in a supercell of 48 atoms whose images lie 10.9 Å apart. There, at one mean-value k-point, away from Γ, VASP relaxed ten defect structures with PBEsol, and then, with r²SCAN+rVV10, the best at each charge that the defect held. A relaxation stops, often at its first step in the second functional, once it is predicted to gain under 4 meV more in the first or 8 meV in the second, and that gain is counted. One that runs out of steps may have up to 50 meV left. The size correction (after Kumagai and Oba) uses a static permittivity of 11 to 29 by axis.", "Only the nearest neighbours are listed, so longer bonds may be left out.", "A shallow level's depth isn't the hybrid's own, since the model takes its mass and permittivity from the study in r²SCAN.", "The remaining notes are on the crystal's structure and ground state.", "Without spin–orbit coupling, a narrow gap in r²SCAN+rVV10 of a compound of Sb, Te, Hg or Tl can be too wide as well as too narrow.", "With spin–orbit coupling a gap in r²SCAN+rVV10 is usually too narrow, so it needn't be nearer the real one than the gap without."], "caution": "Some of these results are doubtful; see the notes after them.", "values": {"host_band_gap_eV": 0.67, "stable_charges": [1, 0], "further_charges_may_be_stable": true, "transition_levels": [{"charges": "+1/0", "above_valence_band_eV": 0.67, "below_conduction_band_eV": 0.0, "kind": "shallow donor"}]}, "structure": {"cell": {"a": 9.181, "b": 7.519, "c": 5.82}, "sites": [["Na", "8g", 0.1784, 0.3365, 0.25], ["Au", "4a", 0, 0, 0], ["Sb", "4c", 0, 0.7019, 0.25]], "relaxed_in": "r²SCAN+rVV10", "starting_structure": "a measured one from the Crystallography Open Database"}, "ground_state": {"method": "r²SCAN+rVV10", "program": "our DFT code", "energy_above_hull_meV_per_atom": 0, "magnetic_order": "none"}, "notes_on_the_results": {"notes": ["VASP then ran HSE06 on two of the defect's structures and on the perfect cell, with the atoms held. Those are the states that were stable in r²SCAN or might become so, and the hybrid hasn't tested any other charge. The valence-band top is the perfect cell's highest level, moved by r²SCAN's step from its k-point to the true top, and the gap of 0.7 eV is HSE06's by our DFT code. These values leave out spin–orbit coupling, which narrows the ground state's gap by 0.15 eV.", "As the Fermi level rises through the gap, the defect's charge goes from +1 to 0. (+1/0) is shallow: no deeper state of its electron was found, and a hydrogen-like model with a calculated band mass of 0.25 free-electron masses binds it by under 0.01 eV. No negative state was found to be stable in the gap.", "Counting from the valence-band top, the study from r²SCAN+rVV10's energies, in the same gap, has (+1/0) shallow, under 0.01 eV from the conduction-band bottom by a hydrogen-like model.", "At a charge of +1, it has 4 Sb at 3.12 to 3.30 Å, 4 Au at 3.28 to 3.41 Å and 3 Na at 3.39 to 3.57 Å, where Na had 4 Sb at 3.12 to 3.35 Å, 3 Na at 3.28 to 3.45 Å and 4 Au at 3.35 to 3.51 Å.", "In HSE06 some of the charge is in a band at a charge of 0, so that state is left out.", "At a charge of −1 the extra electrons spread widely from each of the search's usual starting structures that settled in PBEsol, whose conduction band lies too low. So four distorted starting structures were relaxed again at a k-point where that band lies 0.23 eV higher. None gave a settled structure with those electrons localised in the gap. A DX centre isn't ruled out.", "These further numbers aren't settled. A state at a charge of 0 isn't counted, since some of the charge is in a band. If it is counted, then by HSE06's own states, at +1 and 0, (+1/0) lies 0.73 eV inside the conduction band. The energy of so spread an electron depends on the cell. At its one k-point, the perfect crystal's lowest empty level lies 1.03 eV above the conduction-band bottom, and the electron gains up to 0.11 eV by exchange with itself."], "on_the_method": {"known_error": "Twenty donors' levels were 0.13 eV from measured ones on average, but the eight deeper than 0.1 eV were 0.3 off and the worst 1.2."}}, "run_times": {"this_property": ["Our DFT code, r²SCAN single point, 2 runs (8 atoms): 9 s (48 k-points) and 17 s (192 k-points) on 4 vCPUs (Intel Xeon).", "Our DFT code, r²SCAN single point with band energies, 2 runs (8 atoms, 120 k-points): 19 s (bands at 64 k-points) and 23 s (bands at 118 k-points) on 4 vCPUs (AMD EPYC).", "Our DFT code, HSE06 single point with band energies (8 atoms, 105 k-points, bands at 7 k-points): 1.9 min on 16 vCPUs (AMD EPYC).", "Our DFT code, r²SCAN single point with band energies (8 atoms, 108 k-points, bands at 4 k-points): 11 s on 4 vCPUs (AMD EPYC).", "Our DFT code, r²SCAN DFPT Γ-point phonons, permittivity and Born charges with their ground state (8 atoms, 192 k-points, 1,200-point k-mesh for the density and further k-points of its own for the field's response): 1.8 min on 16 vCPUs (AMD EPYC).", "pydefect, finite-size charge corrections, 10 runs: 2 to 4 s each on 4 vCPUs (Intel Xeon), summing to 31 s.", "Its runs, timed or not, include those on the perfect crystal, and the semilocal search for the defect's structures."]}}